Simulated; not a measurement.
{"title": "A matched pair for the selective deposition of Ru: Ru(C₆H₆)(chd), with SiMe₃(NMe₂) as the inhibitor, on Cu(111) and on SiOCH", "precursor": "Ru(C₆H₆)(chd) [(benzene)(1,3-cyclohexadiene)ruthenium]", "inhibitor": "SiMe₃(NMe₂) [(dimethylamino)trimethylsilane]", "co-reactant": "H₂ [hydrogen]", "series": ["Selective deposition: each precursor, after SiMe₃(NMe₂) [(dimethylamino)trimethylsilane], on two surfaces. The first is bare Cu(111), and the second is methylated amorphous SiO₂ (a model of SiOCH), with 2.8 Si–CH₃ and 1.4 OH per nm²", "Selective deposition: Ru(C₆H₆)(chd) [(benzene)(1,3-cyclohexadiene)ruthenium], after each inhibitor, on two surfaces. The first is bare Cu(111), and the second is methylated amorphous SiO₂ (a model of SiOCH), with 2.8 Si–CH₃ and 1.4 OH per nm²"], "method": "Plane-wave PAW DFT, on periodic slabs. Learned potentials quenched any glass and proposed the poses and paths, and r²SCAN+rVV10 refined the lowest, so it gives the structures, bond lengths and charges. The other functionals' energies are single points on those structures, with hybrids only where the slab has a gap. A lower pose or path may exist, and only a few sorts of first reaction were searched. On a layer those were up to three sorts at what is left of the surface, and one attack on the inhibitor.", "known_errors": "Such calculations failed our test of whether they predict a measured selectivity. A kinetic rule, which we fixed beforehand, turned their energies into a call of growth on one surface, on the other, or with no selectivity. It was right for 22 of 50 published cases (44%), where always saying “no selectivity” is right for 25. Of the 25 selective cases it got 6 and had 3 backwards, and it called 9 of the other 25 selective. Where all the functionals agreed it was right for 19 of 38. On 24 further cases it got 11, as does that same guess. This tests the slabs, the energies and that rule together, and says nothing of any one energy's accuracy. The simpler comparisons of rates that are given here weren't tested themselves, and neither they nor the methods' agreement should be read as a forecast of whether or where a film grows. Each surface is one small, ideal patch, which is taken to stay as it is. A rate is that of the most reactive site that was found, however scarce, so a face with few such sites can seem as reactive as one with many. Steps, grain boundaries, dirt, later reactions, the precursor's decomposition in the gas and the growth of nuclei are left out, so a ratio of first steps' rates isn't a film's selectivity. This method's transition states missed our check against measurements: r²SCAN+rVV10 put 18 of 19, mostly of small molecules on silicon and metals, lower against the gas than experiments do, and was off by 0.38 eV on average (76% of their mean size, or 3.7 decades in a rate at 250 °C), and rev-vdW-DF2 by 0.30 eV (59%). A second check judged r²SCAN+rVV10's mean errors by pass marks that we fixed beforehand. Its measurements are mostly of small molecules, and its desorptions mostly of weakly bound ones, near 200 K. The 55 free-energy barriers to desorption from metals were 22% off, mostly too high, which passes, but is no better than guessing one value for all (rev-vdW-DF2 was 30% off, mostly too low, and misses). Without Au and Ag r²SCAN+rVV10's error is 32%, which would miss. The 31 on bare oxides and graphite were 18% off, which passes (rev-vdW-DF2 was 29% off, and misses). The 20 prefactors of desorption were 1.5 decades off, mostly too high, which only just passes, but is no better than guessing one value for all. The 16 free-energy barriers to a first reaction on metals were 26% off, mostly too low, which misses (rev-vdW-DF2 was 26% off, mostly too low, and misses). The 14 free-energy barriers to a layer's decomposition on metals were 51% off, mostly too high, which misses, and is no better than guessing one value for all (rev-vdW-DF2 was 50% off, and misses). The worst was four times too high, in a perfect layer that left its fragments no free site, and 3 more layers gave no value. The 10 chances that a precursor reacts at a collision were 4.2 decades off, too high in 8, which misses, and is no better than guessing one value for all (rev-vdW-DF2 was 4.0 decades off, too high in 8, and misses). About half of those references are our estimates from the dose that saturates a face, whereas the calculation is for its best site. The 12 chances that H₂ or CH₄ reacts at a collision with a metal were 1.6 decades off, too high in 12, which passes (rev-vdW-DF2 was 1.0 decades off, too high in 10, and passes). The 43 full layers' densities were 27% off, which misses. On metals the outcome was right for 42 of 43 molecules that react on heating, and 18 of 27 that leave whole, which misses. Another 5 of its slowest cases hadn't ended. No rate was checked for a precursor of Mo, Ru or Hf, on a native oxide, or for any precursor on a layer. The SiOCH slab may not be in its lowest form. ", "definitions": "Energies are electronic ones, in eV, with no zero-point term. A binding energy, a top and a reaction energy count from the surface and the molecule apart, and are negative where they lie lower. A reaction's top is its highest saddle, or what stands in for one, and its products may lie higher still. Its barrier is that top above the whole molecule's bound state, as it's given. No barrier was searched between that state and the gas or a path's start, so the desorption barrier is taken as the binding's size. A reaction's values are those of the site where its path was followed, and its product may lie lower at another. A table of the fastest reaction's rates takes each method's own fastest at each temperature. But on a layer each reaction's way in from the gas was followed too, and gives the top where it's the harder step. A layer's loss counts from the intact layer, with any co-reactant apart. It's that of one of the better-held molecules, so a weaker one may go sooner, and the last ones later. A method that has no value for it is given r²SCAN+rVV10's in the fates. Those and the uptakes are a freshly dosed layer's, before any co-reactant. A star marks what is bound to the surface, and ·H a molecule or ligand that has taken up a hydrogen.", "rates": {"about": "Rates are by transition-state theory, from each named method's energies on r²SCAN+rVV10's structures, with a value for each temperature. The spread is the range of the methods' logarithms. rev-vdW-DF2 and optB88-vdW are close kin, so their agreement shows little. Gases are ideal, with their translation, rigid rotation, symmetry number and spin. Calculated vibrations are r²SCAN+rVV10's harmonic ones, of the whole molecule and of the surface's light atoms that it engages. A small imaginary one counts as real, and any under 50 cm⁻¹ is raised to that. Estimated vibrations come from a rule of ours, which turns a gas's rigid motions into soft vibrations and is fitted to calculated ones, so their prefactors are only typical ones. On 919 calculated states, most of them outside that fit, it misses the free energy's thermal part by 12% on average (about 13-fold in a rate at 280 °C), and by far more with bulky ligands, so it's shifted to match a like calculated state where there is one. For a bulky precursor that is bonded or reacting on an insulator's layer, that shift instead comes from fits of ours to how tightly its structure is held, made on about 4,000 calculated states. With each face left out in turn, they miss those states' thermal part by 5% on average (about threefold in a rate at 250 °C). They're less sure in the most crowded states, and at a top that is no saddle. Every site is taken to cover 0.2 nm², to match the calculated one, to ignore its neighbours and to trap each molecule that strikes it while it's empty. Desorption follows from that by detailed balance. “At once” marks a constant over kT/h, about 10¹³ s⁻¹, where this theory fails and no spread is given. A reaction's rate is how fast an unreacted site is converted for good, if that were its only reaction. A product can fall back until its by-product leaves, or until a further step uses it up, which is assumed to take a second. Only the time that a site spends unreacted is counted, so a rate can exceed that step's. A layer's group that leaves as a molecule counts as lost only once it's in the gas. An H atom that splits off an arriving molecule on a metal is assumed not to return. The rate includes the wait for a molecule, so it can't exceed the collisions, and methods that all reach that limit may still differ on the barrier. Tunnelling, other conformers and a weakly bound molecule's free gliding are left out, so the spread isn't the whole error. These are single steps on an ideal face, and not rates of growth.", "celsius": [150, 250, 350], "pressures_Pa": {"precursor": 10, "inhibitor": 100, "co-reactant": 100}}, "surfaces": {"Cu(111)": {"is": "bare Cu(111)", "work_function_eV": {"r²SCAN+rVV10": 4.93}}, "SiOCH": {"is": "methylated amorphous SiO₂ (a model of SiOCH), with 2.8 Si–CH₃ and 1.4 OH per nm²", "note": "This is one patch of 1.5 nm² of one glass, whose sites differ from each other and from other patches'. It has strained small rings, and hollows about 5 Å deep. Its methyls are all on top, where a real low-k film also has them inside, and often pores.", "slab's_band_edges_from_the_vacuum_eV": {"r²SCAN+rVV10": {"highest_filled": -7.73, "lowest_empty": -1.43}, "HSE06-D3(BJ)": {"highest_filled": -8.57, "lowest_empty": -1.24}}}}, "precursor_on_the_clean_surfaces": {"Cu(111)": {"cell": "0.88 nm², 64 atoms before the gas, 4×4 k-points and 510 eV", "whole_molecule": {"shortest_distances_Å": {"its C to the face's Cu": 2.81}, "bader_charge_of_the_bound_molecule_e": 0.05, "binding_energy_eV": {"r²SCAN+rVV10": -0.95, "rev-vdW-DF2": -0.67, "optB88-vdW": -0.81, "spread": "0.28 eV (29%)"}, "vibrations": "calculated", "desorption": {"log10_prefactor_per_second_at_250_C": 17.0, "log10_rate_constant_per_second": {"r²SCAN+rVV10": [6.9, 8.8, 10.1], "rev-vdW-DF2": [10.2, 11.5, 12.4], "optB88-vdW": [8.6, 10.2, 11.3], "spread": [3.3, 2.7, 2.3]}}}, "fastest_reaction_by_r²SCAN+rVV10_at_250_C": {"equation": "Ru(C₆H₆)(chd) → C₁₂H₁₃Ru* + H*, by C–H scission", "doubts": ["Some of these results are doubtful; see the notes after them."], "sort": "scission of one of its C–H bonds", "lengths_at_its_top_Å": {"C–H, parting": 1.78}, "bader_charge_of_the_gas's_atoms_at_its_end_e": -0.6, "barrier_eV": {"r²SCAN+rVV10": 0.93, "rev-vdW-DF2": 0.98, "optB88-vdW": 1.04, "spread": "0.11 eV (12%)"}, "top_eV": {"r²SCAN+rVV10": -0.02, "rev-vdW-DF2": 0.31, "optB88-vdW": 0.23, "spread": "0.33 eV"}, "reaction_energy_eV": {"r²SCAN+rVV10": -1.02, "rev-vdW-DF2": -0.47, "optB88-vdW": -0.52, "spread": "0.55 eV (54%)"}, "vibrations": "calculated", "log10_prefactor_per_second_at_250_C": 12.6, "notes_on_the_results": {"doubts": ["By r²SCAN+rVV10 at 250 °C its H could return within a second, so its rate holds only if that H is carried off.", "Its reaction energy is that of a lower form of the product, to which no way was calculated."]}}, "log10_rate_of_the_fastest_reaction_per_site_per_second": {"r²SCAN+rVV10": [1.2, 0.8, 0.6], "rev-vdW-DF2": [-2.7, -2.3, -2.0], "optB88-vdW": [-1.8, -1.6, -1.4], "spread": [3.9, 3.1, 2.6]}, "other_reactions": [{"equation": "Ru(C₆H₆)(chd) → Ru(chd)* + C₆H₆*", "no_result": "DFT followed it, but its top, its product or its rate was unsound, so its values are left out. As calculated it wasn't clearly faster than those that are given, though it might be."}]}}, "inhibitor_on_the_clean_surfaces": {"Cu(111)": {"cell": "0.88 nm², 64 atoms before the gas, 4×4 k-points and 510 eV", "whole_molecule": {"shortest_distances_Å": {"its N to the face's Cu": 2.36}, "its_most_stretched_bond": "Si–N, by 4%", "bader_charge_of_the_bound_molecule_e": 0.0, "binding_energy_eV": {"r²SCAN+rVV10": -0.93, "rev-vdW-DF2": -0.66, "optB88-vdW": -0.81, "spread": "0.27 eV (29%)"}, "vibrations": "calculated", "desorption": {"log10_prefactor_per_second_at_250_C": 18.0, "log10_rate_constant_per_second": {"r²SCAN+rVV10": [7.8, 9.7, 11.0], "rev-vdW-DF2": [11.0, 12.4, "at once"], "optB88-vdW": [9.2, 10.9, 12.0], "spread": [3.2, 2.7, null]}}}, "fastest_reaction_by_r²SCAN+rVV10_at_250_C": {"equation": "SiMe₃(NMe₂) → C₅H₁₄NSi* + H*, by C–H scission", "doubts": ["Some of these results are doubtful; see the notes after them."], "sort": "scission of one of its C–H bonds", "lengths_at_its_top_Å": {"C–H, parting": 2.1}, "bader_charge_of_the_gas's_atoms_at_its_end_e": -0.26, "barrier_eV": {"r²SCAN+rVV10": 0.96, "rev-vdW-DF2": 0.87, "optB88-vdW": 0.94, "spread": "0.09 eV (9%)"}, "top_eV": {"r²SCAN+rVV10": 0.03, "rev-vdW-DF2": 0.21, "optB88-vdW": 0.13, "spread": "0.18 eV"}, "reaction_energy_eV": {"r²SCAN+rVV10": -0.37, "rev-vdW-DF2": -0.09, "optB88-vdW": -0.17, "spread": "0.28 eV (76%)"}, "vibrations": "calculated", "log10_prefactor_per_second_at_250_C": 13.2, "notes_on_the_results": {"doubts": ["By r²SCAN+rVV10 at 250 °C its H could return within a second, so its rate holds only if that H is carried off."]}}, "log10_rate_of_the_fastest_reaction_per_site_per_second": {"r²SCAN+rVV10": [0.8, 0.7, 0.7], "rev-vdW-DF2": [-1.3, -1.0, -0.8], "optB88-vdW": [-0.3, -0.2, -0.1], "spread": [2.1, 1.7, 1.5]}, "other_reactions": [{"equation": "SiMe₃(NMe₂) → SiMe₃* + NMe₂*", "r²SCAN+rVV10": {"top_eV": 0.87, "reaction_energy_eV": -0.45}}]}, "SiOCH": {"cell": "1.45 nm², 109 atoms before the gas, 1×1 k-points and 540 eV", "whole_molecule": {"shortest_distances_Å": {"its N to the face's H": 1.68}, "bader_charge_of_the_bound_molecule_e": 0.08, "binding_energy_eV": {"r²SCAN+rVV10": -0.84, "rev-vdW-DF2": -0.79, "optB88-vdW": -0.98, "HSE06-D3(BJ)": -0.88, "ωB97M-V": -0.82, "spread": "0.19 eV (23%)"}, "vibrations": "calculated", "desorption": {"log10_prefactor_per_second_at_250_C": 18.2, "log10_rate_constant_per_second": {"r²SCAN+rVV10": [9.3, 11.0, 12.2], "rev-vdW-DF2": [9.9, 11.5, 12.6], "optB88-vdW": [7.6, 9.7, 11.0], "HSE06-D3(BJ)": [8.8, 10.6, 11.8], "ωB97M-V": [9.5, 11.2, 12.3], "spread": [2.3, 1.8, 1.6]}}}, "fastest_reaction_by_r²SCAN+rVV10_at_250_C": {"equation": "O–H* + SiMe₃(NMe₂) → O–SiMe₃* + HNMe₂", "sort": "exchange of its NMe₂ with the face's O–H", "lengths_at_its_top_Å": {"O–H, parting": 1.65, "H–N, forming": 1.05, "Si–O, forming": 2.31}, "barrier_eV": {"r²SCAN+rVV10": 0.56, "rev-vdW-DF2": 0.52, "optB88-vdW": 0.49, "HSE06-D3(BJ)": 0.58, "ωB97M-V": 0.5, "spread": "0.09 eV (16%)"}, "top_eV": {"r²SCAN+rVV10": -0.28, "rev-vdW-DF2": -0.27, "optB88-vdW": -0.49, "HSE06-D3(BJ)": -0.3, "ωB97M-V": -0.32, "spread": "0.22 eV (79%)"}, "reaction_energy_with_the_by_product_in_the_gas_eV": {"r²SCAN+rVV10": -1.0, "rev-vdW-DF2": -0.93, "optB88-vdW": -1.06, "HSE06-D3(BJ)": -1.07, "ωB97M-V": -1.02, "spread": "0.14 eV (14%)"}, "desorption_barrier_of_the_by_product_eV": {"r²SCAN+rVV10": 0.41, "rev-vdW-DF2": 0.4, "optB88-vdW": 0.57, "HSE06-D3(BJ)": 0.46, "ωB97M-V": 0.45, "spread": "0.17 eV (41%)"}, "vibrations": "calculated", "log10_prefactor_per_second_at_250_C": 11.9}, "log10_rate_of_the_fastest_reaction_per_site_per_second": {"r²SCAN+rVV10": [0.6, 0.3, 0.0], "rev-vdW-DF2": [0.5, 0.2, 0.0], "optB88-vdW": [3.0, 2.2, 1.7], "HSE06-D3(BJ)": [0.8, 0.4, 0.2], "ωB97M-V": [1.1, 0.6, 0.4], "spread": [2.5, 2.0, 1.7]}}}, "inhibitor_layers": {"Cu(111)": {"form": "a layer of SiC₅H₁₄N from SiMe₃(NMe₂), held by C–Cu bonds (SiMe₃(NMe₂) → SiC₅H₁₄N* + ½ H₂)", "height_Å": 6.2, "bonds_to_the_face": {"C–Cu": {"for_each_molecule": 1.5, "mean_Å": 2.17}, "N–Cu": {"for_each_molecule": 0.2, "mean_Å": 2.19}}, "share_of_the_face_hidden_from_above": 0.98, "widest_opening_from_above_Å": 0.5, "widest_opening_with_one_missing_Å": 5.2, "energy_of_adding_the_first_eV": {"r²SCAN+rVV10": -0.1, "rev-vdW-DF2": 0.21, "optB88-vdW": 0.15, "spread": "0.31 eV (310%)"}, "notes_on_the_results": {"doubts": ["By r²SCAN+rVV10 this form wouldn't be taken up in 100 s at 100 Pa and then stay for a second, between 100 and 300 °C, so the layer may not form.", "At 200 °C, with the inhibitor at 100 Pa and what it gives off at 0.1 Pa, this layer's free energy is about 2.2 eV a cell above that of the clean face, by r²SCAN+rVV10 and a lone molecule's thermal terms. So it would fill only with more of the inhibitor, or less of that gas."]}}, "SiOCH": {"form": "a layer of SiC₃H₉ from SiMe₃(NMe₂), held by Si–O bonds, in place of some of the face's H (SiMe₃(NMe₂) + H* → SiC₃H₉* + C₂H₇N)", "doubts": ["Some of these results are doubtful; see the notes after them."], "molecules_in_the_cell": 1, "molecules_per_nm2": 0.7, "height_Å": 3.1, "bonds_to_the_face": {"Si–O": {"for_each_molecule": 1.0, "mean_Å": 1.65}}, "share_of_the_face_hidden_from_above": 0.2, "widest_opening_from_above_Å": 10.4, "face's_protons_left_in_the_cell": {"O–H": 1}, "energy_of_adding_the_first_eV": {"r²SCAN+rVV10": -1.0, "rev-vdW-DF2": -0.94, "optB88-vdW": -1.09, "HSE06-D3(BJ)": -1.1, "ωB97M-V": -1.03, "spread": "0.16 eV (16%)"}, "loss_by_H₂": {"equation": "C₃H₉Si* + H₂ → C₃H₁₀Si + H*", "top_eV": {"r²SCAN+rVV10": 2.55, "rev-vdW-DF2": 2.48, "optB88-vdW": 2.53, "HSE06-D3(BJ)": 2.57, "ωB97M-V": 2.67, "spread": "0.19 eV (7%)"}, "reaction_energy_with_the_by_product_in_the_gas_eV": {"r²SCAN+rVV10": 1.37, "rev-vdW-DF2": 1.31, "optB88-vdW": 1.5, "HSE06-D3(BJ)": 1.38, "ωB97M-V": 1.38, "spread": "0.19 eV (14%)"}, "vibrations": "calculated", "log10_rate_per_molecule_per_second": {"r²SCAN+rVV10": [-27.3, -21.4, -17.4], "rev-vdW-DF2": [-26.5, -20.7, -16.8], "optB88-vdW": [-27.1, -21.2, -17.2], "HSE06-D3(BJ)": [-27.5, -21.5, -17.5], "ωB97M-V": [-28.8, -22.6, -18.4], "spread": [2.3, 1.9, 1.6]}}, "notes_on_the_results": {"doubts": ["The layer that we call full hides 20% of the face, not counting the face's own groups, and has an opening 10.4 Å wide. One more molecule can be added, and only our criterion on its energy stops the layer there."]}}}, "precursor_on_a_full_layer": {"Cu(111)": "It wasn't calculated, since this layer isn't shown to stay at any of these temperatures, by any of the methods.", "SiOCH": {"cell": "1.45 nm², with 121 atoms in the slab and its layer, 1×1 k-points and a cutoff of 540 eV", "not_searched": ["No attack on the inhibitor was searched, since none of the usual sorts suits it and this precursor.", "The clean face's reaction Ru(C₆H₆)(chd) → Ru(C₆H₆)* + chd, with further changes of bonds wasn't searched here.", "The clean face's reaction O–H* + Ru(C₆H₆)(chd) → O–Ru(chd)(C₆H₆·H)* wasn't searched here."], "whole_molecule": {"shortest_distances_Å": {"its H to the face's O": 2.37}, "height_of_its_Ru_above_the_undisturbed_layer's_highest_heavy_atom_Å": 0.4, "bader_charge_of_the_bound_molecule_e": 0.01, "binding_energy_eV": {"r²SCAN+rVV10": -0.63, "rev-vdW-DF2": -0.57, "optB88-vdW": -0.83, "HSE06-D3(BJ)": -0.74, "ωB97M-V": -0.72, "spread": "0.26 eV (41%)"}, "vibrations": "estimated", "desorption": {"log10_prefactor_per_second_at_250_C": 17.9, "log10_rate_constant_per_second": {"r²SCAN+rVV10": [11.7, 12.9, "at once"], "rev-vdW-DF2": [12.4, "at once", "at once"], "optB88-vdW": [9.3, 11.0, 12.1], "HSE06-D3(BJ)": [10.4, 11.9, 12.8], "ωB97M-V": [10.6, 12.0, 13.0], "spread": [3.1, null, null]}}}, "fastest_reaction_by_r²SCAN+rVV10_at_250_C": {"equation": "O–H* + Ru(C₆H₆)(chd) → O–Ru(C₆H₆)(chd·H)*", "doubts": ["Some of these results are doubtful; see the notes after them."], "sort": "addition of the face's O–H to its chd ligand and its Ru", "lengths_at_its_top_Å": {"O–H, parting": 1.15, "H–C, forming": 1.47, "Ru–O, forming": 2.18}, "barrier_eV": {"r²SCAN+rVV10": 1.65, "rev-vdW-DF2": 1.68, "optB88-vdW": 1.56, "HSE06-D3(BJ)": 1.85, "ωB97M-V": 1.9, "spread": "0.34 eV (21%)"}, "top_eV": {"r²SCAN+rVV10": 1.02, "rev-vdW-DF2": 1.11, "optB88-vdW": 0.73, "HSE06-D3(BJ)": 1.11, "ωB97M-V": 1.17, "spread": "0.44 eV (43%)"}, "reaction_energy_eV": {"r²SCAN+rVV10": -0.12, "rev-vdW-DF2": 0.03, "optB88-vdW": -0.39, "HSE06-D3(BJ)": -0.05, "ωB97M-V": -0.24, "spread": "0.42 eV (350%)"}, "vibrations": "estimated", "log10_prefactor_per_second_at_250_C": 12.2, "notes_on_the_results": {"doubts": ["By r²SCAN+rVV10 at 250 °C its product mostly falls back, so its rate rests on the assumed further step, and would be higher if that is quicker."]}}, "log10_rate_of_the_fastest_reaction_per_site_per_second": {"r²SCAN+rVV10": [-14.9, -14.9, -14.9], "rev-vdW-DF2": [-16.7, -16.4, -16.2], "optB88-vdW": [-11.8, -12.4, -12.8], "HSE06-D3(BJ)": [-15.8, -15.6, -15.5], "ωB97M-V": [-15.7, -13.9, -14.0], "spread": [4.9, 4.0, 3.4]}}}, "precursor_on_a_layer_with_one_molecule_missing": {"Cu(111)": "It wasn't calculated, since this layer isn't shown to stay at any of these temperatures, by any of the methods.", "SiOCH": "The cell holds one molecule, so this is the clean surface."}, "comparison": {"about": "These are calculated steps on ideal slabs, and no forecast of whether or where a film grows, even where the methods agree. A rule that we built on such steps called 22 of 50 published cases of selective deposition rightly (44%), where always saying “no selectivity” gets 25. What follows comes from the same states as the rates above. The precursor's uptake is how often an empty site gains it for at least a second. Where the bound molecule stays that long, every collision is assumed to count, less any that a calculated saddle before that state turns back. Otherwise it's the collisions times the chance of its likeliest reaction that leaves its central atom there. It has a range where a product can fall back or carry that atom off, or where the whole molecule, if it ignored its neighbours, would fill most sites but leaves within a second, as the further step that uses that state up takes a second or no time. Where r²SCAN+rVV10 has a by-product leave within that second, its calculated exit is the further step, and gives no range. By our own criterion the inhibitor stays where a lone molecule takes the layer's form within 100 s at 100 Pa, and then can't return to the gas within a second. A form that loses an H to a metal, or an acidic one to a bare metallic nitride's N or a metal's adsorbed O (whose hop to the metal is assumed), stays instead unless it's over 0.2 eV uphill in free energy, with that H adsorbed or gone as H₂ at 0.1 Pa, and always where we lack the H's energy. The layer is then taken to be complete, unless heat removes one of its molecules, or takes one over the top of a scission on a metal (other than a β hydrogen's), within a second, which may only thin it, and the precursor then has no rate. Nor has it where a form that wouldn't last crosses such a top, or loses one of two fragments other than H, sooner than it returns to the gas. Otherwise, where no form stays the surface is taken to be clean, though a few molecules may still break there, and where only another form does, whose layer wasn't calculated, the precursor has no rate. A layer is full by our own cut-off on what a further molecule gains, and a missing molecule's site is as it was before the inhibitor came. Further bonds, cross-links and reactions of a molecule's leftover ligands are left out, and only a few sorts of loss were searched. A form that has given off a by-product is assumed not to return, though on a hydroxylated oxide it might, by taking a neighbouring OH's proton.", "the_inhibitor's_fate": {"Cu(111)": {"r²SCAN+rVV10": ["doesn't stay", "doesn't stay", "doesn't stay"], "rev-vdW-DF2": ["doesn't stay", "doesn't stay", "doesn't stay"], "optB88-vdW": ["doesn't stay", "doesn't stay", "doesn't stay"]}, "SiOCH": {"note": "These leave out its decomposition, which has no calculated rate.", "r²SCAN+rVV10": ["stays", "stays", "stays"], "rev-vdW-DF2": ["stays", "stays", "stays"], "optB88-vdW": ["stays", "stays", "stays"], "HSE06-D3(BJ)": ["stays", "stays", "stays"], "ωB97M-V": ["stays", "stays", "stays"]}}, "log10_of_the_precursor's_uptake_on_Cu(111)_over_that_on_SiOCH": {"without the inhibitor": {"r²SCAN+rVV10": ["6.9 to 9.3", "5.9 to 10.4", "5.3 to 11.2"], "rev-vdW-DF2": ["4.1 to 7.5", "3.7 to 8.9", "3.4 to 9.9"], "optB88-vdW": ["1.2 to 4.0", "1.3 to 6.1", "1.5 to 7.6"], "spread": [5.7, 4.6, 3.8]}}, "at_250_C": {"the inhibitor": "By r²SCAN+rVV10, on Cu(111) the inhibitor doesn't stay, and on SiOCH it stays. On SiOCH one more molecule would still lower the free energy, by about 0.4 eV, so a real layer may be denser, and may block better. On SiOCH the layer that we call full hides only 20% of the face, not counting any groups of the face's own. On SiOCH no rate is given for the layer's loss by heat.", "without the inhibitor": "By r²SCAN+rVV10, on Cu(111) the precursor is taken up by reacting (Ru(C₆H₆)(chd) → C₁₂H₁₃Ru* + H*, by C–H scission), at about 10^1 s⁻¹. On Cu(111) that holds only if the H that it loses doesn't return. On SiOCH the precursor is taken up by reacting (O–H* + Ru(C₆H₆)(chd) → O–Ru(C₆H₆)(chd·H)*), at about 10^-10 s⁻¹, or at about 10^-5 s⁻¹ if that product, which can fall back, is used up at once. On SiOCH that reaction may have an easier way than the one that is given, so the rate may be too low. Its calculated uptake is at least tenfold faster on Cu(111) by all 3 methods."}}, "run_times": {"about": "Measured hours of all the calculations that this pair draws on, most of which other records share. A card is a GPU.", "programs": ["dft", "dft", "PET-MAD-S 1.6.0", "dft-python", "simple-dftd3 1.7"], "r²SCAN+rVV10": {"core_hours": 2159.29, "card_hours": 0.06}, "rev-vdW-DF2": {"core_hours": 60.58}, "optB88-vdW": {"core_hours": 62.21}, "HSE06-D3(BJ)": {"core_hours": 5.42, "card_hours": 0.15}, "ωB97M-V": {"core_hours": 21.31, "card_hours": 0.34}, "searches, and other runs": {"core_hours": 429.9, "card_hours": 0.22}}}